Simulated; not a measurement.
{"formula": "Sr2Nb2O7", "space_group": "C2/m", "property": "Seebeck coefficient against doping and temperature", "of": {"carriers": "electrons"}, "method": {"name": "Boltzmann equation at a constant relaxation time, on r²SCAN's bands with spin–orbit coupling", "program": "The DFT code and BoltzTraP2 26.3.1", "known_error": "In our only tests with gaps over 1 eV in r²SCAN, on three oxides and TiCoSb, whose gaps reach 2.2 eV, it fell short of all 14 measured coefficients, typically by a third."}, "notes": ["BoltzTraP2 interpolated the bands from 239 k-points that symmetry leaves distinct, and misses further points near the edges by about 1 meV.", "Each mass is that of one parabolic band with as many electrons and the same conductivity or Seebeck coefficient.", "While one sign of carrier conducts, the coefficient depends on how the relaxation time changes with energy, and not on its length. The second set of values has scattering in proportion to the density of states, which in doped crystals missed measurements by more, nearly always falling short, and sometimes had the wrong sign.", "The highest power factor is sought among the dopings of 10¹⁷ to 10²¹ per cm³ that give the coefficient the carriers' own sign, and leave the Fermi level within 0.5 eV of the gap.", "Doping only moves the Fermi level in the static crystal's bands, which is crude at 10²¹ per cm³. Phonon drag and polarons are left out, and whether the crystal can be so doped or so heated isn't calculated.", "The remaining notes are on the crystal's structure and ground state.", "In a wide-gap oxide of Ti, V, Nb, Ta, Mo or W, the gap in r²SCAN is typically 0 to 15% below the measured edge of absorption, by our tests."], "caution": "Some of these results are doubtful; see the notes after them.", "structure": {"cell": {"a": 6.992, "b": 10.256, "c": 5.599, "beta": 102.14}, "sites": [["Sr", "4g", 0, 0.3119, 0], ["Nb", "4i", 0.2475, 0, 0.3981], ["O", "2c", 0, 0, 0.5], ["O", "4i", 0.4282, 0, 0.7006], ["O", "8j", 0.2292, 0.1498, 0.2164]], "relaxed_in": "r²SCAN", "starting_structure": "a calculated one from the Alexandria database"}, "values": {"net_doping_per_cm3": [1e+18, 1e+19, 1e+20, 1e+21], "seebeck_coefficient_microvolt_per_K": {"300 K": [-740, -541, -342, -139], "600 K": [-769, -571, -372, -167], "900 K": [-787, -589, -390, -186]}, "seebeck_coefficient_with_scattering_by_density_of_states_microvolt_per_K": {"300 K": [-741, -543, -346, -151], "600 K": [-771, -572, -373, -167], "900 K": [-784, -586, -387, -183]}, "seebeck_coefficient_by_axis_microvolt_per_K": {"best conducting": {"300 K": [-742, -543, -344, -140], "600 K": [-768, -569, -370, -164], "900 K": [-783, -584, -385, -181]}, "second": {"300 K": [-685, -487, -288, -90], "600 K": [-784, -585, -388, -240], "900 K": [-861, -662, -464, -267]}, "third": {"300 K": [-724, -525, -327, -138], "600 K": [-824, -626, -429, -209], "900 K": [-862, -664, -466, -279]}}, "conductivity_over_relaxation_time_1e18_per_ohm_m_s": {"300 K": [0.0099, 0.099, 0.98, 9.2], "600 K": [0.0075, 0.075, 0.75, 6.9], "900 K": [0.0056, 0.056, 0.55, 5.0]}, "conductivity_over_relaxation_time_by_axis_1e18_per_ohm_m_s": {"best conducting": {"300 K": [0.028, 0.28, 2.8, 27], "600 K": [0.022, 0.22, 2.2, 20], "900 K": [0.016, 0.16, 1.6, 14]}, "second": {"300 K": [0.0008, 0.008, 0.077, 0.53], "600 K": [0.00049, 0.0048, 0.048, 0.44], "900 K": [0.00046, 0.0046, 0.046, 0.46]}, "third": {"300 K": [0.00051, 0.0051, 0.05, 0.41], "600 K": [0.00045, 0.0045, 0.045, 0.41], "900 K": [0.00045, 0.0045, 0.045, 0.44]}}, "fermi_level_above_the_conduction_band_bottom_eV": {"300 K": [-0.17, -0.11, -0.05, 0.02], "600 K": [-0.38, -0.26, -0.14, -0.01], "900 K": [-0.61, -0.43, -0.25, -0.06]}, "conductivity_mass_in_electron_masses": {"300 K": [2.9, 2.9, 2.9, 3.1], "600 K": [3.7, 3.7, 3.8, 4.1], "900 K": [5.0, 5.0, 5.1, 5.6]}, "seebeck_mass_in_electron_masses": {"300 K": [6.7, 6.7, 6.6, 5.5], "600 K": [4.2, 4.2, 4.2, 3.6], "900 K": [3.2, 3.2, 3.2, 2.8]}, "highest_power_factor_over_relaxation_time_1e10_W_per_m_K2_s": {"300 K": 20, "600 K": 20, "900 K": 18}, "doping_at_that_power_factor_per_cm3": {"300 K": 6e+20, "600 K": 7e+20, "900 K": 9e+20}, "seebeck_coefficient_at_that_power_factor_microvolt_per_K": {"300 K": -188, "600 K": -195, "900 K": -200}, "gap_of_these_bands_eV": 4.53}, "ground_state": {"method": "r²SCAN", "program": "dft", "energy_above_hull_meV_per_atom": 75, "magnetic_order": "none"}, "notes_on_the_results": {"notes": ["The bands have a gap of 4.53 eV, against a gap of 4.54 eV without spin–orbit coupling.", "Within 0.3 eV of their bottom, the conduction bands have minima at the zone-boundary point k = (0.5, 0.5, −0.5) (one valley) and at a point near k = (0.4, 0.01, −0.17) (2 valleys, 0.21 eV higher). Here k is in the reciprocal axes of the conventional cell. Valleys with a barrier of under 15 meV between them count as one.", "The values without an axis are for grains of all orientations side by side. In so low a symmetry the axes are the conductivity's principal ones, which are found anew at each doping and temperature. It can conduct under 5% as well along the second and along the third as it does at best, so the coefficient there is of little use.", "The remaining notes are on the crystal's structure and ground state.", "The crystal lies 75 meV per atom above another structure of this formula, a measured one (COD 2106522) in space group Cmc2_1."]}, "run_times": {"this_property": ["r²SCAN+SOC single point with band energies, 2 runs (11 atoms, 48 k-points): 12 s (bands at 67 k-points) and 35 s (bands at 212 k-points) on 16 vCPUs (Intel Xeon).", "BoltzTraP2, band interpolation and Boltzmann transport (11 atoms, 13 bands, 239 irreducible k-points): 6 s on 4 vCPUs (AMD EPYC).", "BoltzTraP2, band interpolation and search for valleys (11 atoms, 13 bands, 239 irreducible k-points): 3 s on 4 vCPUs (AMD EPYC).", "Together these used 13 vCPU-minutes."]}}